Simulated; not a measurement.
{"fragment": "SiH2", "formula": "SiH2", "face": "hexagonal MoSi₂(10-11)", "about": "Part of a network of reactions for the thermal atomic layer deposition of MoSi2 on itself. The slab was cut from the crystal at rev-vdW-DF2's lattice (a = 4.612, c = 6.600 Å), and is 6.8 Å thick, with its lowest 45% of atoms held and Si outermost. In rev-vdW-DF2 it had the lowest surface energy, by only 0.7%, of 24 endings of 6 low-index faces that aren't polar, each in its smallest cell, at chemical potentials midway between those of the film's equilibria with its two neighbouring solids. In rev-vdW-DF2's tests of this slab with Cl, CO and an adatom, a finer k-mesh than the energies' moved an energy of adsorption by up to 0.02 eV (1.5%), a wider cell (where the site was the same) by 0.02 eV (1.3%), and more held layers by 0.03 eV (2.0%), where the percentages are of those energies' mean size. The solid MoSi2 of a cycle's reactions is the usual form, against which this one's static energy is +0.028 eV an atom in rev-vdW-DF2. The film is taken to be this form of the crystal, though it may grow in another, or be amorphous.", "method": "Plane-wave PAW DFT. rev-vdW-DF2 made the structures and vibrations, from starts that learned potentials proposed, and r²SCAN+rVV10, optB88-vdW and RPBE are single points on those structures. optB88-vdW is close kin to rev-vdW-DF2, so their agreement shows little, and RPBE has no dispersion, so it binds large fragments too weakly. A star marks what is adsorbed. Each fragment is alone in its cell on a clean face, where a film that grows is crowded and rough. Energies are electronic, with no zero-point energy unless they say so. The slab is Mo18Si42, with its lowest 27 atoms held, in a cell of 1.07 nm² by 22.5 Å, with a dipole correction. Its k-mesh is 2×2 shifted for structures and 3×3 for energies, which are extrapolated from a Gaussian smearing of 0.2 eV. Each energy had a search for lower electronic states. rev-vdW-DF2's also tested for a magnet, and the other methods have spin only where it found one. Free molecules and solids were relaxed in rev-vdW-DF2 too, in cells and meshes of their own, and each method has one cutoff for them and the slab. Atoms count as bonded within 1.22 times the sum of their covalent radii plus 0.1 Å, and hollows of different stacking aren't told apart. Wavenumbers are with the slab held still, so by the reduced mass the stretch of a bond to one of its atoms is too low, by up to about half where that atom is much the lighter.", "search": "The learned potential PET-MAD relaxed 32 starts, which were made by docking it at random sites. It then tried 16 changes to the lowest. Another learned potential relaxed 96 more starts. DFT relaxed 5 of the proposed structures.", "known_errors": ["Against 9 binding energies of H, O and small molecules on Ru, Rh and Ir, derived from measurements, the mean absolute error was 0.33 eV (29% of the mean size) in rev-vdW-DF2, 0.49 (43%) in r²SCAN+rVV10, 0.33 (29%) in optB88-vdW and 0.29 (25%) in RPBE. In rev-vdW-DF2, all of them were too strong. RPBE's error is mostly that of NH₃ and two alkanes, which it binds too weakly or not at all. In rev-vdW-DF2, 7 differences between them of over 0.2 eV (0.61 on average) were 25% off, and 100% had the right sign. So rev-vdW-DF2 missed our pass mark (0.2 eV and 25%, with differences under 50% off and 85% right in sign). Trends between faces are barely tested. No measured case had a halogen, a precursor or a large ligand, or was on Mo or a compound.", "A random 75 early fragments were searched again, about three times as hard and from another seed. In rev-vdW-DF2 that found a state over 0.1 eV lower (3% of a mean formation energy) in 6 of them, by at most 0.8 eV. The larger ones among them had had about 50 to 65 starts on PET-MAD, where later ones have 112."], "first_starts_that_became_something_else_on_PET-MAD": {"SiH* + H*": 6}, "formation_energy_eV": {"reaction": "SiH4(g) → SiH2* + H2(g)", "rev-vdW-DF2": -0.8, "r²SCAN+rVV10": -0.85, "optB88-vdW": -0.61, "RPBE": -0.36, "range": "0.49 eV, 75% of their mean size (0.24 eV without RPBE)", "signs": "agree"}, "in_rev-vdW-DF2": {"bonded": "Si to 2 Mo and 2 Si; H to 1 Mo", "bonds_to_the_slab_Å": {"Si1–Si(s)": [2.47, 2.62], "Si1–Mo(s)": [2.5, 2.71], "H2–Mo(s)": [1.8]}, "own_bonds_Å": {"Si1–H2": 1.86, "Si1–H3": 1.5}, "bader_charge_e": -0.18, "bader_charges_e": {"Si1": 0.81, "H2": -0.37, "H3": -0.61}, "work_function_eV": {"clean": 5.07, "with_it": 4.86}, "d_band_centre_of_the_bonded_atoms_when_clean_eV": -0.19, "largest_move_of_a_slab_atom_Å": 0.44, "wavenumbers_cm-1": "167 198 287 399 515 555 677 1603 2114", "poses_and_their_eV_above_it_on_the_structures_mesh": [["Si to 2 Mo and 2 Si; H to 1 Mo", 0.0], ["Si to 1 Mo and 1 Si", 0.02], ["Si to 1 Mo and 2 Si", 0.12], ["Si to 2 Si", 0.34]], "structure_Å": "Si1 0.00 0.00 0.52; H2 0.14 1.85 0.65; H3 0.44 -0.11 1.94; Mo(s) 1.40 -0.94 -1.61; Mo(s) 0.07 1.88 -1.14; Si(s) -0.73 -2.27 -0.57; Si(s) -2.41 0.34 0.08"}, "doubts": ["Some of these results are doubtful; see the notes after them."], "notes_on_the_results": {"doubts": ["In DFT 1 of its 5 starts didn't stay whole, and the lowest of those became SiH* + H*, so this minimum may be a high and short-lived one, whose energy is no guide to how strongly the face binds it."]}, "run_times": ["a search for a fragment's poses with the learned potential PET-MAD (63 atoms): 84 s on 16 vCPUs (Intel Xeon).", "relaxations with a learned potential, and not DFT (63 atoms): 13 s on one shared H100.", "rev-vdW-DF2 relaxation of a slab, 6 runs (60 to 63 atoms): 35 to 462 s each on 16 vCPUs (AMD EPYC, Intel Xeon).", "rev-vdW-DF2 single point on a slab, with a search for lower electronic states, 4 runs (60 to 63 atoms): 17 to 202 s each on 16 vCPUs (AMD EPYC).", "r²SCAN+rVV10 single point on a slab, with a search for lower electronic states, 2 runs (60 to 63 atoms): 61 to 81 s each on 16 vCPUs (AMD EPYC).", "optB88-vdW single point on a slab, with a search for lower electronic states, 2 runs (60 to 63 atoms): 51 to 101 s each on 16 vCPUs (Intel Xeon).", "RPBE single point on a slab, with a search for lower electronic states, 2 runs (60 to 63 atoms): 34 to 63 s each on 16 vCPUs (Intel Xeon).", "rev-vdW-DF2 force constants of an adsorbate by finite differences in the DFT code (63 atoms): 216 s on 16 vCPUs (Intel Xeon)."]}